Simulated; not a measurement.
{"film": "amorphous SiBCN with 8% H", "guest": "K", "charge": "+1", "method": "Plane-wave PAW DFT in our DFT code, at Γ, in fixed periodic cells with one added atom of the guest. Many starts were proposed by a learned potential, and r²SCAN found every structure here, with a cutoff of 330 eV, coarse grids and a held total spin. Energies are single points at those structures, with a free spin and the program's search for lower electronic states, in r²SCAN, r²SCAN+rVV10 and PBEsol at 570 eV, and in HSE06 and DD-PBE0 at 510 eV. (The cutoffs are smooth, and the program's warnings quote their upper ends, 10% higher.) Another method may prefer another site, spin or path than r²SCAN's. DD-PBE0 is PBE0 with 1/ε∞ of exact exchange, here 0.27. A full shell with a wide gap was tested for a magnetic state only in r²SCAN. There is no spin–orbit coupling, and no thermal or zero-point term. A cell's highest filled and lowest empty Kohn–Sham levels are given where they lie at the guest, shifted for its images, which can put them outside the gap.", "cells": "The film is modelled by 5 periodic cells, with no surface, which were chosen from 12 for a low energy and a wide gap. Each was built from chosen groups, with no dangling bond, by Wooten, Winer and Weaire's bond switching on our own rough springs, at a chosen 2.3 g/cm³, so its chemistry is assumed, and a deposited film has more defects. The learned potential PET-MAD-S 1.6 then relaxed each, with or without a brief anneal, and kept whichever of 20 or more local disturbances lowered it, and r²SCAN+rVV10 relaxed it to zero stress. This record uses 3 of them. Once relaxed, the first has a threefold Si, a twofold B and two threefold C, and the second a twofold N.", "check_against_measurements": "This film and charge haven't been checked. In the method's main check, which it missed, singly charged ions' barriers in SiO₂ and As₂Se₃ were about a quarter too low. Six looser comparisons were from 56% too low to 31% too high, and four disputed or doubtful measurements were missed by factors of 2 to 9.", "known_errors": "Cells' barriers scatter by a median 21% of their mean. A missed chain leaves a barrier too high, and a missed site too low. Searched twice as hard from another seed, 11 barriers under 2.8 eV moved by a mean of 7% (37% at worst). Higher ones are usually too high: 11 moved by a mean of 12% (39% at worst), mostly downwards. The RPA, at r²SCAN's structures, differed from 113 full shells' barriers by a mean of 4%, and VASP's r²SCAN from 14 barriers by 1%. In cells four times as large, 9 barriers at charge +1 moved by a mean of 1.4%, and 3 other saddles weren't found again. Real films have rarer and deeper traps, and other defects, than a few small cells do.", "film_alone": {"atoms_in_a_cell": {"Si": 28, "B": 24, "N": 54, "C": 8, "H": 10}, "density_g_per_cm3": 2.4, "r²SCAN_permittivity_at_Γ_as_a_median_of_three_cells": {"static": 6.78, "optical": 3.76}, "gap_at_Γ_eV": {"r²SCAN": 2.57, "r²SCAN+rVV10": 2.55, "PBEsol": 2.1, "HSE06": 3.32, "DD-PBE0": 4.23}, "flaws_summed_over_these_cells": {"Si with 3 bonds": 1, "Si with 5 bonds": 1, "B with 2 bonds": 1, "N with 4 bonds": 4, "C with 3 bonds": 2, "N with 2 bonds": 1, "B with 4 bonds": 2}}, "definitions": "A cell's barrier is the highest top on the lowest chain of hops found that takes the guest from its lowest site to a site at least 10 Å away, and counts from the lowest site. The search, in r²SCAN, pulled the guest from the low sites in many directions, ran elastic bands between some of them, converged the saddles that mattered, and relaxed to both sides of each. The other methods were run only at the first site and r²SCAN's one or two highest tops, so they can miss their own highest. It's that atom's own barrier, with no field and no other defect. The charge is the whole cell's, and the barrier has no correction for its images. The film's strain energy is that of its atoms as they stand, with the guest taken away, over the untouched film. Its lasting change compares the last site with the first, each emptied and relaxed. Two of the film's atoms count as bonded up to 0.33 Å over their covalent radii's sum, unless both are Si, Ge, B or P and they share two or more N, O or C neighbours. A bond is listed as broken or made only if their distance also changes by over 0.5 Å, and a metal's contacts with metals, Si or Ge aren't listed.", "this_charge's_mean_energy_over_the_stablest_at_mid-gap_eV": {"r²SCAN": 0.0, "HSE06": 0.0}, "mean_barrier_eV": {"r²SCAN": 1.49, "r²SCAN+rVV10": 1.5, "PBEsol": 1.39, "HSE06": 1.46, "DD-PBE0": 1.44}, "methods_spread_percent_of_r²SCAN's": 7, "methods_agree_on_the_cells'_order": true, "rates": {"about": "log₁₀ of the rate a second of such a move, from each method's mean barrier, with an assumed prefactor of 10¹³ a second, no field, and the film and the charge unchanged. An error of 0.2 eV is 1.5 powers of ten at 400 °C.", "100 °C": {"r²SCAN": -7.1, "r²SCAN+rVV10": -7.3, "PBEsol": -5.8, "HSE06": -6.7, "DD-PBE0": -6.4, "r²SCAN's_slowest_and_fastest_cells": [-9.0, -5.9]}, "400 °C": {"r²SCAN": 1.8, "r²SCAN+rVV10": 1.8, "PBEsol": 2.6, "HSE06": 2.1, "DD-PBE0": 2.2, "r²SCAN's_slowest_and_fastest_cells": [0.8, 2.5]}}, "by_cell": {"cell 1": {"search": "4 paths that a learned potential proposed, 187 pulls (9 of them drawing together atoms of the film that had lost a bond) and 2 bands met 47 sites and 18 converged saddles, in 8,758 force calls, of which the last 3,580 gained little or nothing.", "barrier_eV": {"r²SCAN": 1.43, "r²SCAN+rVV10": 1.45, "PBEsol": 1.3, "HSE06": 1.39, "DD-PBE0": 1.38, "RPA on r²SCAN's orbitals, at Γ only, with a screening cutoff of 400 eV": 1.39}, "r²SCAN": {"lowest_site": {"film's_bonds_changed": {"broken": {"Si–N": 1, "B–N": 1, "N–H": 1}, "made": {"Si–N": 1, "B–N": 2, "N–H": 1}}, "neighbours_Å": "N 3.03, N 3.04, N 3.07, N 3.09", "guest's_Bader_charge_e": 0.89, "cell's_moment_μB": 0, "film's_strain_energy_eV": -1.26, "atoms_within_3.6_Å_of_the_guest_xyz": "N 1.63 -1.94 -1.67; N 0.43 -0.74 2.91; N 2.47 0.99 -1.52; N 1.49 2.63 0.61; H -0.51 -1.12 2.91; B 1.46 1.21 -2.53; B 1.47 -1.62 2.39; N 0.94 -2.83 1.65; H -0.05 -2.88 1.88; B 2.71 -2.18 -0.63"}, "highest_top": {"distance_from_the_lowest_site_Å": 10.8, "film's_bonds_changed_since_then": "none", "neighbours_Å": "N 2.52, N 2.56, N 2.66, N 2.78, N 2.85, N 3.13", "guest's_Bader_charge_e": 0.83, "cell's_moment_μB": 0, "film's_strain_energy_eV": -0.7, "atoms_within_3.6_Å_of_the_guest_xyz": "N -2.02 -1.01 -1.12; N 2.26 0.68 -0.99; H 1.69 0.94 -1.79; N 1.00 2.02 1.41; N -1.36 -2.12 1.18; N 0.66 -0.45 2.74; Si -2.67 -1.26 0.47; H 1.60 -1.44 -2.09; Si 2.29 1.96 0.24; Si -0.77 -1.42 2.66; N -2.92 0.32 1.07; B -2.44 0.03 -2.00; H 1.55 -0.95 2.74; Si 1.04 1.29 3.02; B 3.20 -0.41 -1.35"}, "hops": [{"top_eV": 1.43, "neighbours_at_the_top_Å": "N 2.52, N 2.56, N 2.66, N 2.78, N 2.85, N 3.13", "next_site_eV": 0.05, "neighbours_there_Å": "N 2.79, N 3.03, C 3.28, Si 3.64", "guest_moves_Å": 12.0, "film's_largest_move_Å": 0.1, "lesser_sites_passed": 2}], "film's_bonds_changed_at_the_end": "none", "lasting_change_in_the_film_eV": 0.0}}, "cell 2": {"search": "124 pulls and 3 bands met 22 sites and 3 converged saddles, in 4,494 force calls, of which the last 3,646 gained little or nothing.", "barrier_eV": {"r²SCAN": 1.63, "r²SCAN+rVV10": 1.64, "PBEsol": 1.58, "HSE06": 1.65, "DD-PBE0": 1.64}, "r²SCAN": {"lowest_site": {"film's_bonds_changed": {"broken": {"Si–N": 1, "B–C": 1, "B–N": 1}, "made": {"B–N": 3}}, "neighbours_Å": "N 2.88, N 2.93, N 2.96, N 3.05", "guest's_Bader_charge_e": 0.88, "cell's_moment_μB": 0, "film's_strain_energy_eV": -1.88, "atoms_within_3.6_Å_of_the_guest_xyz": "N -1.74 -1.05 -2.03; N -2.52 1.05 -1.07; N -0.32 0.41 2.91; N -0.52 2.77 -1.18; H -1.32 0.33 3.08; N 0.74 -0.20 -3.28; N 0.23 3.00 1.63; B -2.85 -0.03 -1.96; H 1.37 -3.05 -0.99; Si 0.63 -1.03 3.31; Si -1.74 2.13 -2.23; N 0.39 -2.55 2.49"}, "highest_top": {"distance_from_the_lowest_site_Å": 5.0, "film's_bonds_changed_since_then": "none", "neighbours_Å": "H 2.39, H 2.65, N 2.83, N 2.96, N 2.98, Si 3.03, Si 3.06", "guest's_Bader_charge_e": 0.85, "cell's_moment_μB": 0, "film's_strain_energy_eV": -1.11, "atoms_within_3.6_Å_of_the_guest_xyz": "H -0.96 1.61 1.48; H -0.41 -2.61 0.12; N -0.38 1.32 2.27; N 0.50 -1.15 -2.54; N -1.56 -1.48 2.04; N -1.28 1.14 -2.44; N 0.50 -2.99 -0.15; Si 1.33 -2.31 -1.46; H 2.81 -1.19 0.12; Si 0.46 0.55 -2.98; N 2.73 -1.49 -0.84; Si -1.25 -0.06 3.01; N 1.45 3.11 -0.49"}, "hops": [{"top_eV": 1.63, "neighbours_at_the_top_Å": "H 2.39, H 2.65, N 2.83, N 2.96, N 2.98, Si 3.03, Si 3.06", "next_site_eV": 0.38, "neighbours_there_Å": "N 2.62, N 2.71, N 2.78, N 3.00, N 3.18, N 3.33", "guest_moves_Å": 9.0, "film's_largest_move_Å": 1.0}, {"top_eV": 0.67, "neighbours_at_the_top_Å": "N 2.60, H 2.74, N 2.89", "next_site_eV": 0.0, "neighbours_there_Å": "N 2.88, N 2.93, N 2.96, N 3.05", "guest_moves_Å": 4.6, "film's_largest_move_Å": 1.0}], "film's_bonds_changed_at_the_end": "none", "lasting_change_in_the_film_eV": 0.0}}, "cell 3": {"search": "169 pulls and 3 bands met 16 sites and 1 converged saddles, in 4,244 force calls, of which the last 3,542 gained little or nothing.", "barrier_eV": {"r²SCAN": 1.4, "r²SCAN+rVV10": 1.42, "PBEsol": 1.28, "HSE06": 1.33, "DD-PBE0": 1.31}, "r²SCAN": {"lowest_site": {"film's_bonds_changed": "none", "neighbours_Å": "H 2.68, N 2.95, N 3.03, N 3.20, N 3.21", "guest's_Bader_charge_e": 0.9, "cell's_moment_μB": 0, "film's_strain_energy_eV": 0.24, "atoms_within_3.6_Å_of_the_guest_xyz": "H -1.54 2.13 -0.50; N 2.27 -1.32 1.36; N 2.90 0.19 -0.87; N 0.22 -0.13 3.19; N 1.43 0.26 -2.86; H -0.62 -0.70 3.19; N -1.90 2.73 0.24; H -1.54 0.69 -2.88; N 0.10 2.52 -2.24; N 0.43 3.40 0.53; B 2.67 -0.22 -2.25; Si 1.68 -1.00 2.94; B 1.25 1.73 -2.82; N 2.60 1.97 1.42"}, "highest_top": {"distance_from_the_lowest_site_Å": 4.2, "film's_bonds_changed_since_then": "none", "neighbours_Å": "N 2.45, N 2.57, N 2.57, N 2.71, H 2.72, N 2.77", "guest's_Bader_charge_e": 0.82, "cell's_moment_μB": 0, "film's_strain_energy_eV": 1.28, "atoms_within_3.6_Å_of_the_guest_xyz": "N -1.70 1.33 1.16; N 2.51 -0.46 -0.25; N -1.25 -2.21 -0.42; H -1.55 2.03 0.43; N 1.48 2.25 -0.24; H 0.90 2.33 -1.07; N -2.57 -0.19 -1.02; B 2.19 -1.51 0.81; B -2.00 -1.44 -1.40; B 0.07 -2.79 -0.62; B -2.84 0.50 0.57; C 1.12 -2.70 0.64; Si 2.92 1.32 -0.45; Si -1.09 2.34 2.44"}, "hops": [{"top_eV": 1.4, "neighbours_at_the_top_Å": "N 2.45, N 2.57, N 2.57, N 2.71, H 2.72, N 2.77", "next_site_eV": 0.14, "neighbours_there_Å": "H 2.63, H 2.87, N 2.95, N 3.01, N 3.28", "guest_moves_Å": 10.1, "film's_largest_move_Å": 0.4, "lesser_sites_passed": 3}], "film's_bonds_changed_at_the_end": "none", "lasting_change_in_the_film_eV": 0.0}}}, "doubts": ["Some of these results are doubtful; see the notes after them."], "notes_on_the_results": {"doubts": ["At the lowest site in cell 1, the guest binds to or undoes a flaw of the cell's own (B with 2 bonds), which may hold some of the charge, and may be rarer in a real film.", "At the lowest site in cell 2, the guest binds to or undoes a flaw of the cell's own (N with 2 bonds), which may hold some of the charge, and may be rarer in a real film."]}, "run_times": ["further relaxations at one charge, in r²SCAN at the searches' cutoff, in our DFT code, 3 runs (125 atoms): 525 to 1,158 s each on 8 vCPUs (AMD EPYC).", "a stretch of the search for hops, in r²SCAN at the searches' cutoff, in our DFT code, 6 runs (125 atoms): 1,546 to 7,605 s each on 8 vCPUs (AMD EPYC).", "searches for saddles and their ends with a learned potential, and not DFT, 2 runs (125 atoms): 94 to 118 s each on one shared H100.", "saddles from proposed paths, in r²SCAN at the searches' cutoff, in our DFT code (125 atoms): 3,552 s on 8 vCPUs (AMD EPYC).", "single points in r²SCAN, with the search for lower states, in our DFT code, 8 runs (124 to 125 atoms): 65 to 193 s each on 8 vCPUs (AMD EPYC, Intel Xeon).", "single points in r²SCAN, then r²SCAN+rVV10, then PBEsol, with the search for lower states, in our DFT code, 6 runs (125 atoms): 75 to 165 s each on 8 vCPUs (AMD EPYC, Intel Xeon).", "single points in HSE06, then DD-PBE0, with the search for lower states, in our DFT code, 2 runs (125 atoms): 208 to 219 s each on 16 vCPUs (Intel Xeon).", "relaxations of the film with the guest taken out, in r²SCAN at the searches' cutoff, in our DFT code, 3 runs (124 atoms): 123 to 173 s each on 4 vCPUs (AMD EPYC).", "single point with r²SCAN, then the RPA, in our DFT code, 2 runs (125 atoms): 35 s each on one H100.", "single points in HSE06, then DD-PBE0, with the search for lower states, in our DFT code, 4 runs (125 atoms): 13 to 22 s each on one H200."]}